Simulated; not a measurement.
{"formula": "TaNb2Fe8Al", "space_group": "P3m1", "property": "magnetic moments under pressure", "method": {"name": "r²SCAN, from cells of slightly less and more volume with the shape and atoms relaxed, at 0 K", "program": "dft", "known_error": "In our tests of r²SCAN on three strongly magnetic metals, the net moment's fall with pressure was within 12% of the measured one in two of them, but three times too small in YFe₂, and in 29 crystals whose d ln m/d ln V was 1 or more, another meta-GGA found no magnetic order in half, and typically differed by a factor of two in the rest."}, "notes": ["The values leave out spin–orbit coupling.", "The remaining notes are on the crystal's structure and ground state.", "r²SCAN puts the magnetic metals Cr, Fe and Co too low in energy beside many of their compounds, so one that has been made can seem unstable, most of all where that element is among its competing phases.", "r²SCAN can give a metal moments that are too large, or that the real one lacks, and can choose the wrong order."], "values": {"log_moment_slope_with_log_volume": 1.39, "hydrostatic_bulk_modulus_GPa": 168}, "structure": {"cell": {"a": 4.843, "c": 7.867}, "sites": [["Ta", "1a", 0, 0, 0], ["Nb", "1a", 0, 0, 0.3835], ["Nb", "1b", "1/3", "2/3", 0.8757], ["Fe", "1c", "2/3", "1/3", 0.4417], ["Fe", "1c", "2/3", "1/3", 0.9417], ["Fe", "3d", 0.4971, 0.5029, 0.191], ["Fe", "3d", 0.8349, 0.1651, 0.6903], ["Al", "1b", "1/3", "2/3", 0.5005]], "relaxed_in": "r²SCAN", "starting_structure": "a calculated one, made by putting other elements into a structure from the Materials Project or the Crystallography Open Database and relaxing it with the learned potential PET-OMat"}, "ground_state": {"method": "r²SCAN", "program": "dft", "energy_above_hull_meV_per_atom": 40, "magnetic_order": "ferrimagnetic"}, "notes_on_the_results": {"notes": ["With 2% less and more volume (steps of 0.02 in ln V), and the shape and atoms relaxed, in the same magnetic order, the pressure changes by +3.53 and −3.21 GPa, which is a bulk modulus of 168 GPa. Each 1% of volume changes a by 0.34% and c by 0.33%.", "The integral of the spin density's size, which is 1.92 μB per atom, changes by −2.81% when squeezed and by +2.75% when stretched, so d ln m/d ln V is 1.39. The net moment changes by −0.294 and +0.306 μB per formula unit."]}, "run_times": {"this_property": ["r²SCAN relaxation in a fixed cell, 5 runs (12 atoms, 700 k-points, spin-polarised): from 36 s (2 steps) to 66 s (4 steps) on 16 vCPUs (AMD EPYC), summing to 4.3 min."]}}